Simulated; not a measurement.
{"formula": "ScNiBN", "space_group": "P4/nmm", "property": "Bader charges", "method": {"name": "r²SCAN, with Bader's analysis of the density", "program": "our DFT code", "known_error": "In our tests on over 100 crystals, our DFT code's and VASP's mean charges of an element differed by 0.01 e in the median, and by about 0.3 e at most, in perchlorates, where our DFT code's match a calculation with all the electrons."}, "notes": ["A Bader charge is not an oxidation state: in a salt it's usually smaller, and in an alloy it also counts how the atoms share the space.", "Our own script averages the atoms' charges, and gives any maximum of the density on a bond between two like atoms of a non-metal or metalloid to those atoms.", "Electrons between the atoms, as in an electride, count as an atom's unless the density has a maximum there."], "values": {"mean_charges_e": {"Sc": 1.83, "Ni": -0.2, "B": 0.48, "N": -2.11}, "mean_basin_volumes_Å3": {"Sc": 9.2, "Ni": 11.1, "B": 6.3, "N": 13.5}}, "structure": {"origin_choice": 2, "cell": {"a": 3.314, "c": 7.307}, "sites": [["Sc", "2c", 0.25, 0.25, 0.3407], ["Ni", "2a", 0.75, 0.25, 0], ["B", "2c", 0.25, 0.25, 0.8313], ["N", "2c", 0.25, 0.25, 0.6338]], "relaxed_in": "r²SCAN", "starting_structure": "a calculated one, made by putting other elements into a structure from the Materials Project or the Crystallography Open Database and relaxing it with the learned potential PET-OMat"}, "ground_state": {"method": "r²SCAN", "program": "our DFT code", "energy_above_hull_meV_per_atom": 23, "magnetic_order": "none"}, "run_times": {"this_property": ["Our DFT code, r²SCAN single point with Bader charges (8 atoms, 1,152 k-points): 25 s on 4 vCPUs (AMD EPYC)."]}}